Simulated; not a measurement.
{"formula": "Cu2CdSnSeS3", "space_group": "Cm", "property": "band gap", "method": {"name": "HSE06, without phonons or spin–orbit coupling, but for the values that name the coupling", "program": "dft", "known_error": "In our tests on 80 compounds of Cu or Ag, HSE06 missed the measured gap by 0.35 eV on average, and was usually too narrow."}, "notes": ["The change that spin–orbit coupling makes to the gap is from HSE06 made self-consistent with it.", "The remaining notes are on the crystal's structure and ground state.", "The ground state's two gaps alone don't show whether spin–orbit coupling has inverted the bands."], "values": {"band_gap_eV": 0.98, "gap_type": "direct", "valence_top_at": "Γ", "conduction_bottom_at": "Γ", "least_direct_gap_eV": 0.98, "band_gap_with_spin_orbit_eV": 0.96, "least_direct_gap_with_spin_orbit_eV": 0.96}, "structure": {"cell": {"a": 7.982, "b": 7.986, "c": 6.79, "beta": 125.64}, "sites": [["Cu", "4b", 0, 0.2354, 0], ["Cd", "2a", 0.4932, 0, 0.4781], ["Sn", "2a", 0.9871, 0, 0.4844], ["Se", "2a", 0.3793, 0, 0.773], ["S", "2a", 0.886, 0, 0.7622], ["S", "4b", 0.3524, 0.2596, 0.208]], "relaxed_in": "r²SCAN", "starting_structure": "a calculated one from the Open Quantum Materials Database"}, "ground_state": {"method": "r²SCAN", "program": "dft", "energy_above_hull_meV_per_atom": 17, "band_gap_eV": 0.23, "band_gap_with_spin_orbit_eV": 0.22, "magnetic_order": "none"}, "run_times": {"this_property": ["HSE06 single point with band energies, 4 runs (8 atoms): from 49 s (75 k-points, bands at 2 k-points) to 69 s (75 k-points, bands at 5 k-points) on 16 vCPUs (AMD EPYC), summing to 3.9 min.", "HSE06 single point, 2 runs (8 atoms): 32 s (75 k-points) and 45 s (80 k-points) on 16 vCPUs (AMD EPYC).", "HSE06+SOC single point with band energies, 2 runs (8 atoms, 75 k-points): 6.7 min (bands at 5 k-points) and 12 min (bands at 1 k-point) on 16 vCPUs (AMD EPYC).", "Together these used 6.4 vCPU-hours."]}}